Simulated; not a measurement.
{"formula": "Sn(SeO3)2", "space_group": "P2_1/c", "property": "doping limits", "method": {"name": "r²SCAN supercells of the charged native defects, at one k-point, corrected for their size, and set against HSE06's band edges", "program": "VASP 6.6.1, with our DFT code for the band edges and the permittivity, and pydefect 0.10.1 for the correction", "known_error": "Where two crystals' limits differed by 0.75 eV or more, the one with the lower value had reached the higher measured carrier density in 26 of 26 p-type pairs, mostly against three oxides, and 36 of 47 n-type ones, and in wide gaps the limits can be too hopeful by 0.7 eV or more."}, "notes": ["The limits are from vacancies of Sn, Se and O; the vacancy of a whole SeO₃ ion; interstitial Sn, Se and O; the antisites O on Se, O on Sn, Se on O, Se on Sn, Sn on O and Sn on Se. Net charges are in brackets, with any spin. With its electrons paired, each is taken at its usual charges, or, if it has none, at growing charges of both signs, up to one that is too great for it, and beyond 4 only as far as its ions' full charges lead. Unpaired electrons are tried where one of those states has a level for them. A listed state needn't be the defect's stable one anywhere in the gap, and at a high charge may include carriers that the host traps beside it. No molecular ion was calculated as an interstitial. The supercell has 54 atoms, and its images lie 9.6 Å apart. There, at one mean-value k-point, away from Γ, VASP relaxed 121 defect structures with PBEsol, and then, with r²SCAN, each defect's best at each charge that it held. A relaxation stops, often at its first step in the second functional, once it is predicted to gain under 4 meV more in the first or 8 meV in the second, and that gain is counted. One that runs out of steps may have up to 50 meV left. The size correction (after Kumagai and Oba) uses a static permittivity of 5.3 to 12.5 by axis.", "A limit is the Fermi level at which the first of these native defects costs nothing, and says nothing of whether a dopant dissolves or is shallow.", "The remaining notes are on the crystal's structure and ground state.", "The gap in r²SCAN is typically 20 to 30% too narrow, by our tests."], "caution": "Some of these results are doubtful; see the notes after them.", "values": {"host_band_gap_eV": 4.95, "p_type_limit_above_valence_band_eV": null, "n_type_limit_below_conduction_band_eV": 0.75, "growth_for_these_limits": "the best for each doping"}, "structure": {"cell": {"a": 4.811, "b": 8.594, "c": 7.036, "beta": 111.43}, "sites": [["Sn", "2a", 0, 0, 0], ["Se", "4e", 0.3616, 0.1509, 0.6883], ["O", "4e", 0.0827, 0.0646, 0.7433], ["O", "4e", 0.2782, 0.1567, 0.1984], ["O", "4e", 0.3493, 0.6538, 0.5794]], "relaxed_in": "r²SCAN", "starting_structure": "a calculated one from the Materials Project"}, "ground_state": {"method": "r²SCAN", "program": "our DFT code", "energy_above_hull_meV_per_atom": 0, "magnetic_order": "none"}, "notes_on_the_results": {"notes": ["Aligned by the mean electrostatic potential, HSE06's valence-band top lies 0.61 eV below r²SCAN's, and its conduction-band bottom 0.33 eV above r²SCAN's, whose gap is 4.01 eV with the supercell's settings. These values leave out spin–orbit coupling, which hardly changes the ground state's gap. The chemical potentials are bounded by the crystal's competing phases, calculated in our DFT code with r²SCAN at 0 K, and by O₂ at 1000 K and 1 bar, with free energies from CODATA and the NIST-JANAF tables. Any lower form of its own formula is ignored.", "p-type limit: not settled, since the whole cell rearranged around one form of Se on O (4+), which might pin first. The structures that did settle put it at 1.05 eV or more, counted from the valence-band top into the gap. With the Fermi level at that value, the O vacancy (2+) costs nothing. This is with chemical potentials, counted from the elements at 0 K, of −3.63 eV for Sn, 0.00 eV for Se and −1.10 eV for O, in equilibrium with O₂ gas at 1000 K and 1 bar and elemental Se.", "In that growth, with the Fermi level at the valence-band top, the formation energies, in the order in which the donors would pin it, are −2.09 eV for the O vacancy (2+), −2.08 eV for interstitial Sn (4+), −0.88 eV for Se on O (2+), −0.88 eV for Se on Sn (2+), −1.08 eV for Se on O (3+, spin 1/2), −0.35 eV for the O vacancy (+, spin 1/2), −1.20 eV for Sn on O (4+), −0.82 eV for interstitial Sn (3+, spin 1/2), −0.84 eV for Se on O (4+), −0.29 eV for Sn on O (3+, spin 1/2), 0.39 eV for interstitial Sn (2+), 0.26 eV for Se on Sn (+, spin 1/2), 1.15 eV for Sn on O (2+), 2.62 eV for interstitial Sn (+, spin 1/2) and 3.99 eV for Sn on O (+, spin 1/2). Where a defect costs more at a greater charge, by these energies it never takes that charge with the Fermi level in the gap. For the SeO₃ vacancy (2+), interstitial Se (6+), interstitial Se (4+), a lower form of interstitial Sn (2+), O on Sn (2+), O on Sn (4+), Se on O (6+), Se on O (+), Se on O (5+), a lower form of Sn on O (2+), Sn on O (6+) and a lower form of Sn on O (3+, spin 1/2) there is only a rough estimate from PBEsol, by which each would pin the Fermi level later. Around the O vacancy (2+), its nearest Se (at first 1.71 Å away) moves about 0.95 Å outwards, and its nearest Sn (at first 2.05 Å away) moves about 0.25 Å outwards.", "n-type limit: 0.75 eV, counted from the conduction-band bottom into the gap. With the Fermi level there, the Sn vacancy (4−) costs nothing. This is in the growth that favours n-type doping most, with chemical potentials, counted from the elements at 0 K, of −3.30 eV for Sn, 0.00 eV for Se and −1.15 eV for O, in equilibrium with elemental Se and solid SnO₂ from the Materials Project.", "In that growth, with the Fermi level at the conduction-band bottom, the formation energies, in the order in which the acceptors would pin it, are −3.02 eV for the Sn vacancy (4−), −1.27 eV for interstitial O (2−), −0.75 eV for the Sn vacancy (3−, spin 1/2), −0.31 eV for O on Sn (4−), −0.03 eV for Sn on Se (2−), 0.53 eV for O on Sn (3−, spin 1/2), 1.07 eV for Se on O (4−), 1.02 eV for Se on O (3−, spin 1/2), 0.89 eV for interstitial O (−, spin 1/2), 1.08 eV for Se on O (−, spin 1/2), 2.26 eV for Se on O (2−), 2.32 eV for O on Se (2−), 1.16 eV for Sn on Se (−, spin 1/2), 3.00 eV for O on Sn (2−), 4.65 eV for O on Se (−, spin 1/2) and 5.97 eV for O on Sn (−, spin 1/2). Where a defect costs more at a greater charge, by these energies it never takes that charge with the Fermi level in the gap. For the Se vacancy (4−), O on Se (4−), O on Se (6−), O on Sn (6−), a lower form of Se on O (2−), a lower form of Se on O (4−), Sn on O (2−) and Sn on O (4−) there is only a rough estimate from PBEsol, by which each would pin the Fermi level later. Around the Sn vacancy (4−), its 6 nearest O (at first 2.05 Å away) move by 0.1 to 0.3 Å outwards.", "HSE06 often falls short in a gap this wide. DD-RSH-CAM, a hybrid whose exact exchange follows the crystal's screening in r²SCAN, puts the band edges 6.7 eV apart, by our DFT code and without spin–orbit coupling. In oxides that is often 0.5 eV or more too wide. With its edges in place of HSE06's, the same defects would give an n-type limit of 1.45 eV. In our tests on four oxides and nitrides, published n-type limits lay within about 0.2 eV of DD-RSH-CAM's, and three p-type ones between the two hybrids'.", "O on Se (2+) and O on Se (+) are left out, since each doesn't hold that charge here, and takes electrons from the valence band or from distant atoms. Whether a defect holds a charge was tested only in PBEsol or r²SCAN, so a state that is left out might be held with the Fermi level between r²SCAN's band edge and HSE06's. A hole or an electron in a wide orbital that is made of a band's own states is taken to move with that band's edge from r²SCAN to HSE06. The formation energies above include that change, which is 0.66 eV for Se on O (2−).", "Another form of this crystal is 3 meV per atom lower, so this one may be unstable to a distortion that this supercell can't hold."]}, "run_times": {"this_property": ["Our DFT code, r²SCAN single point (18 atoms, 40 k-points): 13 s on 4 vCPUs (AMD EPYC).", "Our DFT code, HSE06 single point with band energies (18 atoms, 24 k-points, bands at 2 k-points): 61 s on 16 vCPUs (AMD EPYC).", "Our DFT code, r²SCAN single point with band energies (18 atoms, 72 k-points, bands at 4 k-points): 25 s on 4 vCPUs (AMD EPYC).", "Our DFT code, r²SCAN DFPT Γ-point phonons, permittivity and Born charges with their ground state (18 atoms, 40 k-points, further k-points of its own for the field's response): 45 s on 16 vCPUs (AMD EPYC).", "pydefect, finite-size charge corrections, 152 runs: 2 to 3 s each on 4 vCPUs, summing to 5.2 min.", "Our DFT code, r²SCAN DFPT permittivity and Born charges with their ground state (18 atoms, 40 k-points, further k-points of its own for the field's response): 23 s on 16 vCPUs (Intel Xeon).", "Our DFT code, RPA@r²SCAN dielectric matrix at one q-point with its ground state (18 atoms, 3 k-points, 1,130 empty bands, 150 eV screening cutoff): 25 s on 16 vCPUs (AMD EPYC).", "Our DFT code, DD-RSH-CAM single point (18 atoms, 24 k-points): 46 s on 16 vCPUs (AMD EPYC).", "Our DFT code, DD-RSH-CAM's screened stand-in single point with band energies (18 atoms, 24 k-points, bands at 2 k-points): 66 s on 16 vCPUs (AMD EPYC).", "Its runs, timed or not, include those on the perfect crystal, and any on an element, but not those behind its hull of competing phases."]}}